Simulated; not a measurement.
{"formula": "Cs2KInBi2", "space_group": "Ibam", "property": "band gap", "method": {"name": "HSE06, without phonons or spin–orbit coupling, but for the values that name the coupling", "program": "dft", "known_error": "In our tests on 56 compounds of Tl, Pb or Bi, HSE06 without spin–orbit coupling missed the measured gap by 0.5 eV on average, and was usually too wide."}, "notes": ["HSE06's band edges were sought on its k-mesh, at points where the ground state's bands lie at or near their edges, and where its own levels pointed to a narrower gap. So a place that symmetry doesn't fix is usually taken from those bands, and is only rough.", "The change that spin–orbit coupling makes to the gap is from HSE06 made self-consistent with it.", "The gap with the coupling is the one to compare with measurement.", "In our tests on 16 gaps under 4 eV, HSE06 with the coupling was 0.2 eV narrower than measured on average, and it can be 1 eV narrower in an ionic crystal.", "Coordinates of k are in the reciprocal axes of the conventional cell.", "The remaining notes are on the crystal's structure and ground state.", "The ground state's two gaps alone don't show whether spin–orbit coupling has inverted the bands."], "caution": "Some of these results are doubtful; see the notes after them.", "structure": {"cell": {"a": 8.065, "b": 17.031, "c": 7.708}, "sites": [["Cs", "8j", 0.2529, 0.3309, 0], ["K", "4a", 0, 0, 0.25], ["In", "4b", 0.5, 0, 0.25], ["Bi", "8j", 0.1985, 0.5979, 0]], "relaxed_in": "r²SCAN+rVV10", "starting_structure": "a calculated one from the Alexandria database"}, "values": {"band_gap_eV": 0.83, "gap_type": "indirect", "valence_top_at": "near k = (0, 0.67, 0)", "conduction_bottom_at": "Γ", "least_direct_gap_eV": 0.9, "least_direct_gap_at": "Γ", "band_gap_with_spin_orbit_eV": 0.29, "least_direct_gap_with_spin_orbit_eV": 0.37}, "ground_state": {"method": "r²SCAN+rVV10", "program": "dft", "energy_above_hull_meV_per_atom": 0, "band_gap_eV": 0.65, "band_gap_with_spin_orbit_eV": 0.23, "magnetic_order": "none"}, "notes_on_the_results": {"notes": ["At their nearest, the two edges' k-points lie 0.25 Å⁻¹ apart.", "In so narrow a gap the coupling may have inverted the bands, which this calculation doesn't check."]}, "run_times": {"this_property": ["HSE06 single point with band energies (12 atoms, 32 k-points, bands at 6 k-points): 55 s on 32 vCPUs (Intel Xeon).", "HSE06 single point with band energies, 2 runs (12 atoms): 17 s (9 k-points, bands at 7 k-points) and 23 s (3×3×3 k-mesh, bands at 6 k-points) on 16 vCPUs (AMD EPYC).", "HSE06+SOC single point with band energies, 3 runs (12 atoms, 3×3×3 k-mesh): from 2.2 min (bands at 4 k-points) to 2.4 min (bands at 1 k-point) on 32 vCPUs (Intel Xeon), summing to 7.0 min.", "Together these used 4.4 vCPU-hours."]}}